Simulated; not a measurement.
{"material": "amorphous Zr₅₃Hf₃₂Si₁₅ oxynitride with 38% N", "nominal_atomic_percent": {"Hf": 11.94, "N": 23.82, "O": 38.87, "Si": 5.6, "Zr": 19.77}, "how_its_cells_were_made": "The learned potential PET-MAD-S 1.6 cooled 6 melts of about 101 atoms (starting temperature 4200 to 4500 K) at 91 to 99 K/ps, with its pressure corrected to DFT's, to 45% of their starting temperature, and then to 300 K in a few ps. VASP, in r²SCAN+rVV10 without spin, then relaxed each glass's atoms and volume at 0 K. Springs kept the hot anions from pairing. So fast a quench leaves more disorder than a real glass has, and the composition may really crystallise or unmix.", "cell": "Number 2 of 6. One cell's values scatter about the glass's.", "atoms_in_the_cell": {"Hf": 12, "N": 24, "O": 38, "Si": 5, "Zr": 20}, "structure": {"method": "A learned potential's quench, last relaxed in r²SCAN+rVV10 by our DFT code.", "cubic_cell_side_angstrom": 10.75, "positions_angstrom": {"Hf": [[4.94, 4.31, 4.0], [2.56, 0.17, 2.53], [3.11, 1.72, 6.18], [5.84, 6.55, 6.91], [2.36, 5.18, 6.52], [10.39, 2.84, 6.6], [1.48, 8.3, 1.1], [6.49, 9.32, 5.84], [7.88, 3.7, 8.25], [6.54, 0.77, 9.56], [3.37, 7.29, 4.34], [1.1, 2.89, 3.93]], "N": [[8.25, 2.96, 6.24], [6.18, 2.4, 8.1], [8.81, 4.0, 2.31], [1.74, 6.86, 5.61], [6.95, 7.25, 5.17], [1.81, 7.17, 2.9], [2.36, 1.51, 0.65], [7.56, 4.19, 10.27], [2.07, 5.0, 8.5], [4.74, 1.83, 10.22], [0.02, 3.35, 0.11], [7.03, 4.63, 4.22], [7.29, 6.36, 1.75], [10.28, 1.55, 4.78], [5.03, 0.16, 5.9], [4.23, 5.99, 3.1], [9.51, 6.49, 3.55], [1.68, 3.33, 5.9], [3.11, 9.5, 0.78], [3.02, 1.96, 8.19], [5.9, 3.93, 1.95], [1.85, 6.37, 0.21], [7.58, 5.61, 7.34], [0.93, 9.63, 2.65]], "O": [[3.37, 9.45, 4.08], [0.59, 1.66, 2.36], [4.91, 10.02, 9.61], [9.97, 6.81, 9.32], [8.01, 10.02, 9.52], [8.32, 9.02, 1.71], [9.32, 9.25, 4.11], [4.78, 7.43, 10.68], [2.68, 10.32, 6.66], [2.76, 7.88, 8.33], [10.42, 8.92, 0.34], [9.69, 7.04, 6.25], [4.58, 0.99, 2.39], [0.64, 9.37, 5.64], [9.92, 9.2, 7.78], [3.14, 3.53, 2.9], [10.39, 1.0, 7.41], [6.69, 8.26, 7.59], [0.74, 4.58, 2.69], [4.25, 5.6, 5.77], [5.05, 5.48, 8.6], [4.49, 8.32, 5.97], [7.41, 7.02, 9.85], [4.05, 4.55, 0.07], [7.03, 1.32, 0.64], [9.98, 4.11, 8.13], [8.58, 1.08, 2.54], [2.39, 1.27, 4.27], [8.54, 1.82, 9.26], [6.65, 9.57, 3.84], [10.3, 0.83, 0.32], [1.26, 10.29, 9.07], [7.78, 0.03, 6.3], [5.82, 9.53, 1.26], [6.69, 1.79, 4.06], [4.64, 2.95, 5.66], [10.08, 5.98, 0.97], [10.09, 4.1, 4.83]], "Si": [[7.26, 4.8, 2.53], [3.82, 9.8, 5.62], [10.0, 5.27, 2.44], [0.74, 1.98, 0.74], [4.69, 9.05, 0.24]], "Zr": [[9.89, 10.29, 2.05], [8.81, 7.49, 0.38], [8.56, 5.48, 5.46], [2.57, 5.45, 1.98], [0.33, 5.09, 9.77], [4.37, 2.71, 1.26], [1.31, 8.97, 7.54], [3.09, 0.49, 9.72], [9.8, 0.04, 9.17], [8.66, 7.47, 7.95], [6.4, 1.78, 6.11], [9.78, 10.57, 5.71], [0.28, 7.8, 4.32], [7.72, 7.8, 3.37], [6.51, 0.29, 2.44], [3.27, 6.38, 9.5], [4.4, 3.28, 8.86], [8.62, 2.75, 0.48], [6.15, 5.63, 0.07], [8.57, 2.61, 4.03]]}}, "density": {"method": "The volume that VASP's r²SCAN+rVV10 gave after the learned potential's quench.", "known_error": "It was 4% from the measured density (root mean square) in 45 oxide glasses and dense films.", "g_per_cm3": 6.75}, "thermal_conductivity": {"method": "Calculated by the harmonic theory of Allen and Feldman, in r²SCAN+rVV10 without spin, by our plane-wave PAW DFT code. That relaxed the cell's atoms again at its volume, to 0.003 eV/Å, and found its force constants by perturbation theory, at 500 eV and Γ. They were interpolated to 4×4×4 wavevectors, with the long-ranged forces of the Born charges. A mode's diffusivity sums its couplings to the others by the heat flux, and we gave that sum's delta function a Gaussian's standard deviation of 1.2 meV, which is four spacings of the lower half of the modes. The modes have Bose–Einstein statistics, and the structure is frozen at every temperature. Anharmonicity, the long free paths of sound waves, any electrons' heat and a film's interfaces are left out.", "known_error": "It usually reads low, and it failed its check on films. For about 55 bulk oxide glasses at room temperature, it gave a median 0.8 of the measured value, and 0.65 to 1.1 for eight in ten. About a quarter of those were measured as diffusivities, which we multiplied by our own heat capacities. For 19 oxide and nitride films the median was 0.8 too, but that range was 0.5 to 1.6, and it predicted the changes between one laboratory's films no better than assuming none. In–Zn and In–Ga–Zn oxides read 0.45 to 0.75, and no oxide of Hf or Zr could be checked. Other temperatures are nearly unchecked, and the cold values can be much lower still, as Si₃N₄'s was at 100 K.", "at_300_k_w_per_m_k": 0.838, "along_x_y_and_z_at_300_k_w_per_m_k": [0.814, 0.851, 0.851], "by_temperature_w_per_m_k": {"100 K": 0.389, "150 K": 0.554, "200 K": 0.68, "250 K": 0.772, "300 K": 0.838, "400 K": 0.923, "500 K": 0.97, "600 K": 0.999}}, "dielectric_response": {"method": "Perturbation theory in r²SCAN+rVV10 by our DFT code, on a shifted 2×2×2 mesh, with the ions' part from the harmonic modes at Γ. One soft mode can dominate that part in a cell.", "known_error": "These weren't themselves checked against measurements. In 356 oxide cells both constants were a median 2% above those of a method in VASP, whose static constant erred by about 25% against measured oxides. That one was 1.6 to 1.8 times too high for five of nine films with much La or Zr, and only 0.4 to 0.6 of the four highest measured constants, those of Nb₂O₅, SrTa₂O₆, LaLuO₃ and a bismuth borate.", "electronic_dielectric_constant": 5.57, "static_dielectric_constant": 22.6, "mean_born_charges_e": {"Hf": 4.84, "N": -3.18, "O": -2.64, "Si": 3.52, "Zr": 5.05}}, "run_times": ["r²SCAN+rVV10 relaxation, perturbation theory with a field and Allen–Feldman sums in our DFT code (99 atoms): 635 s on 16 vCPUs (AMD EPYC)."]}